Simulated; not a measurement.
{"formula": "Cu2GaAlTe4", "space_group": "I-4", "property": "electronic permittivity and Born charges", "method": {"name": "HSE06 perturbation theory, with the ions held, on the structure from r²SCAN+rVV10", "program": "dft", "known_error": "In our tests of HSE06 on 19 crystals without moments, the electronic permittivity was typically 2% from the measured one, and at worst 35% too low."}, "notes": ["The structure's stability wasn't tested in HSE06.", "The values leave out spin–orbit coupling.", "The remaining notes are on the crystal's structure and ground state.", "r²SCAN+rVV10 puts Cu's and Ag's filled d levels too high, so such a compound's gap is typically 0.6 to 1.1 eV too narrow, and can close.", "With spin–orbit coupling a gap in r²SCAN+rVV10 is usually too narrow, so it needn't be nearer the real one than the gap without."], "caution": "Some of these results are doubtful; see the notes after them.", "values": {"electronic_permittivity": null, "refractive_index": null, "principal_refractive_indices": null, "birefringence": null, "reflectance_below_the_gap": null, "electronic_polarisability_Å3_per_formula_unit": null, "electronic_permittivity_tensor": null, "born_charges_e": null}, "structure": {"cell": {"a": 6.009, "c": 11.951}, "sites": [["Cu", "2a", 0, 0, 0], ["Cu", "2c", 0, 0.5, 0.25], ["Ga", "2b", 0, 0, 0.5], ["Al", "2d", 0, 0.5, 0.75], ["Te", "8g", 0.2395, 0.2497, 0.1253]], "relaxed_in": "r²SCAN+rVV10", "starting_structure": "a calculated one from the Open Quantum Materials Database"}, "ground_state": {"method": "r²SCAN+rVV10", "program": "dft", "energy_above_hull_meV_per_atom": 1, "magnetic_order": "none"}, "notes_on_the_results": {"notes": ["The numbers that follow are only as calculated, and are too unsure to count as results. The response to a field didn't converge with the k-points of our usual mesh, and no finer one was run.", "Electronic permittivity ε∞, with the ions held: 8.15 in the plane of a and b and 8.09 along c, with a mean of 8.13. Well below the gap and above the vibrations, the mean gives a refractive index of 2.851, and the birefringence is 0.010, with the lower index for a field along c.", "Born charges in e, as means over directions: Cu1 +0.76, Cu2 +0.76, Ga +2.57, Al +2.39, Te −1.62 (principal values −2.21, −1.43 and −1.23).", "Where the gap without exact exchange is narrow or closed, as it is here, HSE06's electronic permittivity can be far off."]}, "run_times": {"this_property": ["HSE06 single point (8 atoms, 36 k-points): 72 s on 16 vCPUs (Intel Xeon).", "HSE06 DFPT permittivity and Born charges with their ground state (8 atoms, 36 k-points): 21 min on 16 vCPUs (AMD EPYC).", "Together these used 5.9 vCPU-hours."]}}